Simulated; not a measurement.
{"defect": "a vacancy of O", "place": "1.9 Å from the electrode's outer plane at interface 2", "stack": "amorphous Ta₂O₅ between TiN(001) electrodes with 5.2 more O per nm²", "series": ["A vacancy of O, in a stack of amorphous Ta₂O₅ between TiN(001) electrodes with 5.2 more O per nm², by its depth", "A vacancy of O at the interface, for amorphous Ta₂O₅ between electrodes, by the electrode"], "model": "The clean cell has 282 atoms and an area of 116 Å², with sides of 10.8 and 10.8 Å. It repeats the electrode and the oxide with no vacuum, so it's a shorted capacitor with two interfaces, whose outer planes of metal are 21.3 Å apart. The electrode is 5 atomic planes of rock-salt TiN(001). It has r²SCAN's lattice. The oxide has 6 O atoms beyond its formula for each interface. So thin a glass lies partly in layers along the electrodes. The learned potential PET-MAD melted the oxide and cooled it over 19 ps to its bulk's density, with springs that kept the electrode whole and the layers from mixing. r²SCAN took the lowest of 3 such stacks, tried 28 local disturbances on it (none of the last round lowered it by over 0.06 eV), and relaxed its atoms and period. It is one model, and a real interface has many structures. A barrier comes from a straight line through the oxide's inner potentials, extended towards the metal, though in a glass they can bend. ", "method": "Plane-wave PAW DFT, with waves that fade out about a cutoff of 510 eV and end at 561, a shifted 2×2×1 k-mesh and 0.2 eV of Gaussian smearing, extrapolated to none. The meta-GGA r²SCAN relaxed all the atoms. The screened hybrid HSE06, the meta-GGA LAK and the GGA PBEsol are single points on its structures. Each functional's last run had a search for lower electronic states, and a free spin unless a note says otherwise. A hybrid gives the oxide the widest gap of these, and is the least suited to the metal. The learned potential PET-MAD relaxed 8 starts at this site. r²SCAN relaxed 1 of the resulting forms. Before r²SCAN's lowest form was chosen, another learned potential relaxed 64 distortions of the best so far, and r²SCAN relaxed 1 of the new forms that it gave. The lattice is the clean stack's. Every formation energy includes r²SCAN's step to a 4×4×1 mesh, which is +0.13 eV. The oxide's band edges are its bulk's in the same functional, lined up by the potential at its inner atoms. A glass's lie in the tails of its bands. The cell is neutral, so any charge on the defect comes from the electrodes, whose Fermi level sets it. Every value is for this cell's 8.6 × 10¹³ defects per cm², with no correction to a lone defect. Inside the oxide that density favours smaller charges, lowers a positive defect's levels and raises a negative one's. No value has vibrations or temperature.", "known_errors": "Against 10 measured barriers for electrons, in stacks with stoichiometric interfaces, HSE06 was 1.34 eV off on average (42% of their size), mostly too low. That failed our check, as it did no better between like cases than predicting no change. Against 8 measured barriers for electrons, in stacks with oxidised interfaces, HSE06 was 0.80 eV off on average (25% of their size), mostly too low. That failed our check, as it did no better between like cases than predicting no change. A defect's shift of the barrier had the measured sign in 9 of 9 cases in HSE06, as a median over sites, though 7 of those medians were under 0.1 eV. No formation energy or size of a shift was checked. Where this model's barriers differ from a real gate's, a defect inside the oxide can take another charge there, and its energy differs by about its charge times that. In r²SCAN, doubling the cell's area (at one k-point) lowered the formation energies of charged defects inside the oxide by 0.07 to 0.21 eV in HfO₂ (four cases, averaging 3.5% of their mean size) and by 0.4 to 0.5 eV in SiO₂ (three, 23%). It moved two in amorphous Al₂O₃ by −0.1 and +0.7 eV, the second of which had rebuilt the small cell's glass, and two at an interface by up to 0.06 eV. A harder search, from other random starts, agreed within 0.02 eV in 22 of 23 sampled cases, and lowered one O vacancy in a glass by 1.4 eV (23%). Both used only PET-MAD. Further starts from another learned potential lowered 5 of 50 cases by over 0.1 eV, by a median of 0.4 eV (19%) and up to 4.8, and the method says whether this case had those. No search annealed, so a lower form can still be missed, above all in a glass.", "notes": ["It's only metastable here: a relaxation in which the vacancy hopped or its surroundings rebonded gave a lower formation energy, of about 3.06 eV in r²SCAN."], "conventions": "A formation energy exchanges atoms with O₂ molecules. Edges and peaks count from the Fermi level, and the near atoms' places from the defect, with z rising through the oxide from interface 1 to 2. The barrier runs from the Fermi level to the oxide's conduction edge. The bands' shift fades towards a far electrode because the two are shorted. The barrier's shift follows that of the bands back to the nearer interface, and a positive one raises the electrode's effective work function. A peak is one in the density of Kohn–Sham states on the oxide's atoms near the defect, between −5 and +2.8 eV, and isn't a charge transition level. An orbital of both spins that lay wholly on those atoms would count as two states. The energy of moving this site's O atom elsewhere is the vacancy's formation energy plus that of the O in its new place, in a separate cell with r²SCAN's structure, so the two don't interact. A negative scavenging energy means that the electrode's interior would take it. An O that is added at the interface often takes another's site and pushes that one along it or into the oxide, so its energy depends on this model's structure.", "the_site_in_the_clean_stack_in_r²SCAN": [{"atom": "O282", "bonds_angstrom": ["Ti 1.75", "Ta 2.06"], "bader_charge": -1.11}], "formation_energy_eV": {"HSE06": 2.9, "LAK": 3.45, "r²SCAN": 3.18, "PBEsol": 2.75}, "scavenging_energies_eV": {"on an inner site of the electrode's N, which is pushed towards the interface or into it": {"HSE06": 3.13, "LAK": 3.8, "r²SCAN": 3.35, "PBEsol": 2.74}, "in a vacancy of N that the electrode already has": {"HSE06": -1.37, "LAK": -1.15, "r²SCAN": -1.54, "PBEsol": -1.62}}, "moving_its_O_to_the_nearer_interface_eV": {"HSE06": 0.16, "LAK": 0.08, "r²SCAN": 0.27, "PBEsol": 0.46}, "electron_barrier_of_the_clean_interface_eV": {"HSE06": 2.02, "LAK": 1.75, "r²SCAN": 1.66, "PBEsol": 1.45}, "shift_of_that_barrier_eV": {"HSE06": -0.26, "LAK": -0.24, "r²SCAN": -0.23, "PBEsol": -0.2}, "agreement_of_the_functionals": {"formation_energy": "the same sign in all, with a spread of 0.70 eV, or 23% of its mean size", "shift_of_the_barrier": "the same sign in all, with a spread of 0.06 eV, or 26% of its mean size"}, "relaxed_structure": {"r²SCAN": {"bonds_angstrom": {"Ti19": {"N37": 1.93, "N16": 2.08, "N1": 2.08, "N8": 2.1, "N7": 2.13}, "Ta146": {"O263": 1.83, "O176": 1.87, "O248": 1.9, "O186": 1.98, "O175": 2.14}}, "distances_across_the_vacancy_angstrom": {"Ti19–Ta146": {"now": 4.33, "clean": 3.62}}, "largest_move_of_a_host_atom_angstrom": {"within 5 Å": 0.68, "beyond": 0.26}, "near_atoms_angstrom": {"O248": [-1.17, -0.46, -1.29], "Ti19": [-0.06, -0.76, 2.11], "Ta146": [-1.26, 1.44, -1.42], "N8": [-0.46, 1.3, 2.0], "N7": [2.02, -0.31, 2.0], "O175": [-2.84, 1.06, -0.02], "O186": [-0.87, 2.91, -0.15], "O176": [0.24, 1.81, -2.48], "N16": [-2.1, -1.14, 2.05], "Ti12": [1.6, 1.73, 2.12], "Ti20": [-2.55, 0.94, 1.87], "O182": [2.33, -2.35, 0.03], "O279": [-1.82, -2.94, -0.08], "N1": [0.34, -2.8, 2.03], "Ta243": [-2.63, -1.88, -1.51], "O133": [1.96, -1.81, -2.57], "Ti13": [-0.86, 3.35, 1.59], "N37": [-0.05, -0.75, 4.05], "O263": [-2.53, 1.85, -2.68]}}}, "electrons": {"HSE06": {"oxide_edges_nearest_the_defect_in_the_clean_stack_eV": {"valence": -2.76, "conduction": 2.02}, "those_edges_as_the_layer_of_defects_shifts_them_eV": {"valence": -2.93, "conduction": 1.86}, "peaks_that_it_adds_in_that_gap": "none found", "bader_electrons_gained_by_the_electrode": 0.81, "bader_charges": {"Ti19": 2.0, "Ta146": 3.01}, "their_changes_from_the_clean_stack": {"Ti19": -0.12, "Ta146": -0.09}, "spin_on_the_near_atoms_muB": 0.0, "shift_of_the_oxide's_bands_eV_by_distance_from_that_interface": {"5 Å": -0.17, "8 Å": -0.18, "11 Å": -0.14, "14 Å": -0.12, "17 Å": -0.08}}, "LAK": {"oxide_edges_nearest_the_defect_in_the_clean_stack_eV": {"valence": -2.16, "conduction": 1.75}, "those_edges_as_the_layer_of_defects_shifts_them_eV": {"valence": -2.31, "conduction": 1.6}, "peaks_that_it_adds_in_that_gap": "none found", "bader_electrons_gained_by_the_electrode": 0.8, "bader_charges": {"Ti19": 2.0, "Ta146": 3.02}, "their_changes_from_the_clean_stack": {"Ti19": -0.11, "Ta146": -0.1}, "spin_on_the_near_atoms_muB": 0.0, "shift_of_the_oxide's_bands_eV_by_distance_from_that_interface": {"5 Å": -0.15, "8 Å": -0.17, "11 Å": -0.13, "14 Å": -0.11, "17 Å": -0.07}}, "r²SCAN": {"oxide_edges_nearest_the_defect_in_the_clean_stack_eV": {"valence": -2.07, "conduction": 1.66}, "those_edges_as_the_layer_of_defects_shifts_them_eV": {"valence": -2.21, "conduction": 1.51}, "peaks_that_it_adds_in_that_gap": "none found", "bader_electrons_gained_by_the_electrode": 0.78, "bader_charges": {"Ti19": 1.94, "Ta146": 2.95}, "their_changes_from_the_clean_stack": {"Ti19": -0.12, "Ta146": -0.09}, "spin_on_the_near_atoms_muB": 0.0, "shift_of_the_oxide's_bands_eV_by_distance_from_that_interface": {"5 Å": -0.15, "8 Å": -0.16, "11 Å": -0.12, "14 Å": -0.11, "17 Å": -0.07}}, "PBEsol": {"oxide_edges_nearest_the_defect_in_the_clean_stack_eV": {"valence": -1.81, "conduction": 1.45}, "those_edges_as_the_layer_of_defects_shifts_them_eV": {"valence": -1.93, "conduction": 1.33}, "peaks_that_it_adds_in_that_gap": "none found", "bader_electrons_gained_by_the_electrode": 0.73, "bader_charges": {"Ti19": 1.83, "Ta146": 2.81}, "their_changes_from_the_clean_stack": {"Ti19": -0.12, "Ta146": -0.08}, "spin_on_the_near_atoms_muB": 0.0, "shift_of_the_oxide's_bands_eV_by_distance_from_that_interface": {"5 Å": -0.13, "8 Å": -0.14, "11 Å": -0.11, "14 Å": -0.09, "17 Å": -0.06}}}, "run_times": ["search of the defect's forms with the learned potential PET-MAD, 5 runs (281 to 283 atoms): 94 to 751 s each on 16 vCPUs (AMD EPYC, Intel Xeon).", "relaxation with r²SCAN, 19 runs (281 to 283 atoms): 140 to 969 s each on 16 vCPUs (AMD EPYC, Intel Xeon).", "single point with r²SCAN, 12 runs (281 to 283 atoms): 332 to 1,119 s each on 32 vCPUs (AMD EPYC, Intel Xeon).", "relaxations with a learned potential, and not DFT, 5 runs (281 to 283 atoms): 11 to 16 s each on one shared H100.", "single point with HSE06, 6 runs (281 to 283 atoms): 217 to 272 s each on one H200.", "single point with LAK, 6 runs (281 to 283 atoms): 642 to 1,601 s each on 32 vCPUs (AMD EPYC, Intel Xeon).", "single point with PBEsol, 6 runs (281 to 283 atoms): 450 to 1,125 s each on 32 vCPUs (AMD EPYC, Intel Xeon).", "survey of an interstitial's places with the learned potential PET-MAD, 2 runs (283 atoms): 75 to 157 s each on 16 vCPUs (Intel Xeon)."]}